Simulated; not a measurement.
{"formula": "BaSrRhAs", "space_group": "Amm2", "property": "band gap", "method": {"name": "HSE06, without phonons or spin–orbit coupling, but for the values that name the coupling", "program": "dft", "known_error": "In our tests on 13 compounds of Ru, Rh or Os without moments, to which it gave under 2.3 eV, HSE06's gap was always wider than the measured one, by 0.35 eV on average."}, "notes": ["HSE06's band edges were sought on its k-mesh, at points where the ground state's bands lie at or near their edges, and where its own levels pointed to a narrower gap. So a place that symmetry doesn't fix is usually taken from those bands, and is only rough.", "The change that spin–orbit coupling makes to the gap is from HSE06 made self-consistent with it.", "Coordinates of k are in the reciprocal axes of the conventional cell."], "caution": "The crystal's structure or ground state is in some doubt; see the notes after the results.", "structure": {"cell": {"a": 4.679, "b": 4.755, "c": 10.003}, "sites": [["Ba", "2a", 0, 0, 0], ["Sr", "2b", 0.5, 0, 0.2972], ["Rh", "2a", 0, 0, 0.7058], ["As", "2b", 0.5, 0, 0.6109]], "relaxed_in": "r²SCAN+rVV10", "starting_structure": "a calculated one from the Alexandria database"}, "values": {"band_gap_eV": 0.13, "gap_type": "indirect", "valence_top_at": "Γ", "conduction_bottom_at": "near k = (0, 0.41, 0)", "least_direct_gap_eV": 0.5, "least_direct_gap_at": "Γ", "band_gap_with_spin_orbit_eV": 0.1, "least_direct_gap_with_spin_orbit_eV": 0.51}, "ground_state": {"method": "r²SCAN+rVV10", "program": "dft", "energy_above_hull_meV_per_atom": 97, "band_gap_eV": 0.0, "magnetic_order": "none"}, "notes_on_the_results": {"notes": ["The remaining notes are on the crystal's structure and ground state.", "The ground state's bands, in r²SCAN+rVV10, touch or overlap only slightly, and that functional can close a real gap."]}, "run_times": {"this_property": ["HSE06 single point with band energies, 2 runs (4 atoms, 162 k-points): 16 s (bands at 7 k-points) and 16 s (bands at 5 k-points) on 16 vCPUs.", "r²SCAN+SOC single point with band energies (4 atoms, 256 k-points, with a search for the band edges over many further k-points): 7 s on 16 vCPUs (Intel Xeon).", "HSE06+SOC single point with band energies, 2 runs (4 atoms, 162 k-points): 2.1 min (bands at 5 k-points) and 2.1 min (bands at 2 k-points) on 16 vCPUs (AMD EPYC).", "r²SCAN single point, 2 runs (4 atoms): 5 s (96 k-points) and 40 s (1,890 k-points) on 4 vCPUs (Intel Xeon).", "r²SCAN single point with band energies, 2 runs (4 atoms, 420 k-points): 10 s (bands at 12 k-points) and 21 s (bands at 324 k-points) on 4 vCPUs (Intel Xeon).", "r²SCAN single point with band energies (4 atoms, 420 k-points, bands at 1,043 k-points): 15 s on 16 vCPUs (AMD EPYC).", "Together these used 87 vCPU-minutes."]}}